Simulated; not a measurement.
{"material": "amorphous Si₂₃Sb₂₁Ag₅Te₅₁", "family": "infrared chalcogenide glasses", "design": {"base": "Te", "second": "Si", "second_percent": 23, "third": "Sb", "third_percent": 21, "fourth": "Ag", "fourth_percent": 5}, "nominal_atomic_percent": {"Ag": 5.0, "Sb": 21.0, "Si": 23.0, "Te": 51.0}, "method": "One cell of this glass, which learned potentials quenched from the melt and DFT then relaxed. One cell's values scatter about the glass's. The melts were cooled under a load, which was chosen to bring six trial glasses near their measured densities. So fast a quench leaves more disorder than a real glass has, and the composition may really crystallise or unmix. VASP then calculated the cells in r²SCAN+rVV10 at one k-point, without spin. A learned potential proposes how the ions follow a strain or a field, and directions in which it slides are pinned. That can leave one cell's modulus a fifth too high. The moduli are Voigt's averages, an upper bound. Neighbours are counted within 0.4 Å of the sum of their covalent radii but not across four-membered rings, and their means are over the atoms. The mean bond length averages each kind of bond's median. The formation energy is from the elements' crystals and molecules, with no correction. The electrons' responses are plain r²SCAN's. The spectrum is of independent electrons on a finer mesh, with the empty bands raised by HSE06's shift. Tauc's line is fitted where α is 100,000 to 400,000 per cm. The index is at 1550 nm, from that spectrum alone. The index leaves out the defects' absorption, below the Tauc gap or under 0.25 eV in r²SCAN. A nearly gapless cell's index can be a fifth from the others'.", "check_against_measurements": {"summary": "Against measurements on chalcogenide films and glasses, this method's mean error, and its root-mean-square error in a change, were: density 3% low and 4% (32 cases, and 1 with no value); Young's modulus 14% low and 20% (32 cases); index 7% high and 11% (18 cases); dielectric constant κ 4% high and 24% (8 cases, and 2 with no value); Tauc gap 22% low and 29% (27 cases). Over amorphous materials of all sorts, they were 1% high and 2% for 50 bond lengths, and 1% high and 13% for 53 coordination numbers. Between like materials the Tauc gap did no better than predicting no change. There were too few cases to judge dielectric constant κ. No formation energy or thermal conductivity was compared.", "properties": {"density": {"bar": "met", "least_change_taken_as_resolved": "10%"}, "Young's modulus": {"bar": "missed, with an error in a change of 20%, against a bar of 13% and 44% for predicting no change", "least_change_taken_as_resolved": "22%"}, "refractive index": {"bar": "missed, with an error in a change of 11%, against a bar of 3.5% and 22% for predicting no change", "least_change_taken_as_resolved": "13%"}, "mean bond length": {"bar": "missed, with an error in a change of 2.7% among films, against a bar of 2% and 22% for predicting no change", "least_change_taken_as_resolved": "4%"}, "mean coordination number": {"bar": "missed, with an error in a change of 13% (15% among films), against a bar of 10% and 69% for predicting no change", "least_change_taken_as_resolved": "17%"}}, "failed": {"Tauc gap, between like materials": "an error in a change of 29%, against a bar of 9% and 24% for predicting no change"}}, "atoms_in_the_cell": {"Ag": 5, "Sb": 21, "Si": 23, "Te": 51}, "density_g_per_cm3": 5.251, "youngs_modulus_gpa": 24.75, "mean_coordination": 3.08, "mean_bond_length_angstrom": 2.705, "formation_energy_ev_per_atom": 0.073, "refractive_index": 4.531, "tauc_gap_ev": 0.673, "bulk_modulus_gpa": 19.16, "shear_modulus_gpa": 9.633, "hse06_gap_between_levels_at_gamma_ev": 0.68, "failures": ["It gave no response to a field. The electrons didn't reach self-consistency."], "structure_from_the_learned_potential": {"cubic_cell_side_angstrom": 14.608, "positions_angstrom": {"Ag": [[2.608, 7.374, 14.016], [13.164, 8.003, 12.203], [5.783, 0.77, 13.659], [4.945, 12.48, 6.937], [12.744, 9.342, 0.847]], "Sb": [[12.08, 9.848, 4.658], [1.635, 13.887, 10.169], [8.123, 3.04, 4.22], [2.69, 1.013, 8.147], [1.616, 3.504, 9.334], [10.877, 3.796, 12.832], [2.995, 9.895, 10.836], [0.79, 11.413, 12.184], [8.738, 5.636, 2.66], [0.606, 0.735, 5.139], [7.569, 8.047, 6.71], [13.641, 0.024, 1.104], [10.762, 7.2, 0.818], [6.748, 3.986, 14.23], [9.395, 5.812, 7.079], [1.717, 10.813, 2.047], [5.637, 9.139, 3.061], [1.494, 8.585, 4.017], [8.065, 0.028, 4.731], [0.043, 9.958, 6.089], [4.002, 13.805, 12.147]], "Si": [[5.489, 14.482, 5.495], [8.91, 9.862, 1.364], [12.98, 14.026, 4.53], [11.067, 14.343, 10.155], [1.203, 5.139, 7.294], [3.875, 5.109, 11.765], [9.543, 7.424, 13.124], [9.865, 10.8, 11.031], [1.209, 0.265, 2.594], [5.74, 2.72, 3.293], [13.873, 2.57, 10.031], [13.473, 8.023, 7.386], [0.585, 3.641, 1.657], [10.842, 10.822, 0.442], [12.556, 1.052, 8.849], [9.236, 11.093, 13.292], [4.902, 13.556, 3.391], [7.898, 11.917, 1.694], [9.792, 0.154, 6.699], [11.76, 12.132, 10.595], [2.621, 13.041, 3.087], [5.568, 2.561, 10.762], [6.292, 11.655, 3.368]], "Te": [[13.358, 7.824, 3.127], [5.072, 11.245, 12.049], [14.167, 13.877, 8.077], [5.3, 0.642, 9.177], [14.139, 3.49, 4.014], [2.001, 13.138, 14.096], [4.222, 2.096, 5.216], [8.612, 5.361, 12.025], [13.31, 5.533, 7.101], [10.255, 12.684, 2.156], [12.613, 5.793, 13.903], [2.03, 12.809, 5.526], [13.567, 2.692, 0.024], [5.164, 6.604, 13.238], [6.972, 8.338, 9.477], [5.401, 6.409, 5.954], [12.206, 4.43, 10.37], [6.041, 0.62, 1.791], [0.034, 8.182, 9.692], [5.13, 4.729, 1.961], [10.724, 8.389, 11.041], [11.389, 12.873, 6.147], [1.508, 5.724, 11.788], [0.187, 1.157, 11.874], [5.147, 4.76, 9.584], [11.079, 8.765, 7.282], [7.712, 1.901, 11.903], [7.471, 11.723, 5.619], [11.286, 2.187, 6.935], [0.39, 9.13, 13.844], [13.624, 11.063, 9.267], [3.979, 9.665, 0.829], [8.007, 10.948, 9.313], [10.649, 0.189, 12.605], [2.563, 2.101, 1.55], [12.639, 12.662, 12.91], [10.77, 5.457, 4.617], [1.181, 6.009, 1.452], [8.822, 14.304, 8.988], [7.15, 3.982, 6.715], [9.035, 8.7, 3.556], [7.474, 12.806, 13.978], [2.354, 7.24, 8.066], [1.885, 5.009, 4.87], [13.568, 12.093, 2.996], [3.79, 2.671, 12.571], [9.111, 3.144, 1.077], [2.874, 11.409, 8.516], [11.924, 1.22, 3.089], [4.184, 9.182, 5.462], [7.656, 9.02, 13.715]]}}, "structure_relaxed_by_dft": {"cubic_cell_side_angstrom": 14.799, "positions_angstrom": {"Ag": [[3.473, 6.79, 0.649], [13.209, 8.305, 12.583], [5.955, 0.492, 13.696], [4.72, 12.952, 6.793], [13.149, 9.67, 0.594]], "Sb": [[12.293, 10.149, 4.747], [1.557, 14.057, 10.42], [8.269, 3.21, 4.208], [2.737, 1.018, 8.471], [1.377, 3.594, 9.284], [10.897, 3.828, 12.915], [2.931, 10.146, 11.003], [0.663, 11.436, 12.506], [9.048, 5.99, 2.504], [0.617, 0.8, 5.272], [7.699, 8.108, 6.85], [13.948, 14.795, 1.124], [11.095, 7.391, 0.777], [6.916, 4.091, 14.289], [9.55, 5.861, 7.111], [1.699, 10.897, 2.175], [5.747, 9.219, 3.18], [1.455, 8.647, 4.1], [8.397, 0.346, 4.53], [0.043, 10.088, 6.18], [3.932, 13.963, 12.404]], "Si": [[5.868, 14.592, 5.172], [9.091, 9.95, 1.415], [13.157, 14.259, 4.68], [11.114, 14.527, 10.203], [1.205, 5.361, 7.257], [3.841, 5.091, 11.851], [9.723, 7.586, 13.329], [10.0, 10.942, 11.223], [1.272, 0.289, 2.71], [5.856, 2.737, 3.338], [13.901, 2.536, 10.16], [13.577, 8.193, 7.466], [0.511, 3.633, 1.706], [11.044, 10.9, 0.503], [12.691, 0.98, 8.901], [9.441, 11.225, 13.529], [4.98, 13.673, 3.183], [8.098, 12.016, 1.762], [9.903, 0.269, 6.693], [11.844, 12.354, 10.729], [2.672, 13.197, 3.125], [5.624, 2.557, 10.931], [6.388, 11.785, 3.378]], "Te": [[13.504, 8.211, 3.058], [4.997, 11.388, 12.384], [14.348, 13.985, 8.163], [5.33, 0.528, 9.45], [14.187, 3.294, 4.056], [1.936, 13.252, 14.371], [4.456, 1.974, 5.365], [8.72, 5.555, 12.184], [13.531, 5.71, 6.944], [10.451, 12.809, 2.204], [12.727, 5.768, 13.976], [2.19, 12.997, 5.614], [13.623, 2.668, 0.107], [4.984, 6.836, 13.162], [7.071, 8.449, 9.633], [5.52, 6.496, 6.037], [12.267, 4.43, 10.417], [6.053, 0.665, 1.695], [14.763, 8.185, 9.754], [5.271, 4.778, 1.974], [10.89, 8.536, 11.196], [11.449, 13.111, 6.229], [1.351, 5.295, 11.551], [0.156, 1.247, 12.019], [5.155, 4.717, 9.682], [11.185, 8.9, 7.411], [7.785, 1.969, 12.138], [7.16, 12.084, 5.841], [11.507, 2.212, 7.006], [0.606, 9.017, 13.937], [13.72, 11.378, 9.327], [3.973, 9.642, 1.032], [8.064, 11.039, 9.574], [10.739, 0.242, 12.653], [2.579, 2.186, 1.69], [12.793, 12.969, 13.008], [10.912, 5.557, 4.614], [0.943, 6.012, 1.258], [8.897, 14.6, 8.978], [7.303, 4.021, 6.787], [9.166, 8.85, 3.659], [7.62, 12.907, 14.206], [2.231, 7.492, 8.19], [2.054, 4.569, 5.056], [13.816, 12.31, 3.207], [3.981, 2.738, 12.862], [9.245, 3.298, 0.989], [2.931, 11.664, 8.682], [12.126, 1.201, 3.072], [4.299, 9.241, 5.576], [7.795, 9.172, 13.96]]}}, "run_times": ["melt and quench on the learned potential PET-MAD-S 1.6, 6 runs (100 atoms): 2,780 to 3,892 s each on 4 vCPUs (AMD EPYC, Intel Xeon).", "r²SCAN+rVV10 relaxation in VASP, 6 runs (100 atoms): 429 to 1,448 s each on 16 vCPUs (AMD EPYC, Intel Xeon).", "r²SCAN response to a field in VASP, with no result, 3 runs: 73 to 5,044 s each on 16 vCPUs (AMD EPYC, Intel Xeon).", "r²SCAN+rVV10 elastic constants in VASP, 6 runs (100 atoms): 790 to 1,219 s each on 16 vCPUs (AMD EPYC, Intel Xeon).", "HSE06 levels in VASP, 4 runs (100 atoms): 159 to 237 s each on 16 vCPUs (AMD EPYC, Intel Xeon).", "r²SCAN optical spectrum in VASP, 4 runs (100 atoms): 447 to 820 s each on 16 vCPUs (AMD EPYC, Intel Xeon).", "r²SCAN response to a field in VASP (100 atoms): 4,628 s on 16 vCPUs (AMD EPYC).", "r²SCAN+rVV10 force constants in VASP (100 atoms): 667 s on 16 vCPUs (AMD EPYC)."]}